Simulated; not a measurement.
{"formula": "CsAs2Te4", "space_group": "P1", "property": "Bader charges", "method": {"name": "r²SCAN+rVV10, with Bader's analysis of the density", "program": "our DFT code", "known_error": "In our tests on over 100 crystals, our DFT code's and VASP's mean charges of an element differed by 0.01 e in the median, and by about 0.3 e at most, in perchlorates, where our DFT code's match a calculation with all the electrons."}, "notes": ["Sites are numbered by element in the order of the structure's list, and are given only where an element's atoms differ by 0.05 e or more.", "A Bader charge is not an oxidation state: in a salt it's usually smaller, and in an alloy it also counts how the atoms share the space.", "Our own script averages the atoms' charges, and gives any maximum of the density on a bond between two like atoms of a non-metal or metalloid to those atoms.", "The values leave out spin–orbit coupling.", "The remaining notes are on the crystal's structure and ground state.", "Without spin–orbit coupling, a narrow gap in r²SCAN+rVV10 of a compound of Sb, Te, Hg or Tl can be too wide as well as too narrow."], "values": {"mean_charges_e": {"Cs": 0.77, "As": 0.05, "Te": -0.22}, "charges_of_unlike_sites_e": {"As1": -0.04, "As2": 0.02, "As3": 0.16, "As4": 0.07, "Te1": -0.11, "Te2": -0.1, "Te3": -0.45, "Te4": -0.14, "Te5": -0.35, "Te6": -0.07, "Te7": -0.36, "Te8": -0.17}, "mean_basin_volumes_Å3": {"Cs": 38.9, "As": 27.1, "Te": 41.7}}, "structure": {"cell": {"a": 7.215, "b": 7.594, "c": 10.135, "alpha": 76.72, "beta": 78.34, "gamma": 80.34}, "sites": [["Cs", "1a", 0, 0, 0], ["Cs", "1a", 0.2724, 0.3066, 0.6062], ["As", "1a", 0.0753, 0.9444, 0.48], ["As", "1a", 0.5263, 0.4588, 0.2513], ["As", "1a", 0.6717, 0.5889, 0.8827], ["As", "1a", 0.6965, 0.6517, 0.483], ["Te", "1a", 0.0205, 0.516, 0.9611], ["Te", "1a", 0.0479, 0.6877, 0.3471], ["Te", "1a", 0.2454, 0.7773, 0.6867], ["Te", "1a", 0.5036, 0.3162, 0.0398], ["Te", "1a", 0.5193, 0.7933, 0.1253], ["Te", "1a", 0.7089, 0.9309, 0.5916], ["Te", "1a", 0.7384, 0.3689, 0.692], ["Te", "1a", 0.894, 0.3449, 0.2434]], "relaxed_in": "r²SCAN+rVV10", "starting_structure": "a calculated one from the Alexandria database"}, "ground_state": {"method": "r²SCAN+rVV10", "program": "our DFT code", "energy_above_hull_meV_per_atom": 60, "magnetic_order": "none"}, "run_times": {"this_property": ["Our DFT code, r²SCAN+rVV10 single point with Bader charges (14 atoms, 75 k-points): 45 s on 16 vCPUs (Intel Xeon)."]}}